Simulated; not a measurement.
{"formula": "CoFeCrO4", "space_group": "P4_1", "property": "refractive index and optical absorption", "method": {"name": "r²SCAN+U by independent particles, moved to HSE06's gap, without excitons, local fields, phonons or spin–orbit coupling", "program": "dft", "known_error": "We have no test on magnets, and in our tests on 54 other crystals with direct gaps over 1.2 eV, it missed the refractive index measured below the gap by 3% on average."}, "notes": ["In a magnet one shift for all transitions is crude, and those within an ion's own shell, which colour many such crystals, are missing.", "The onsets share the error of HSE06's gap. In our tests on 44 magnetic insulators of 3d metals, HSE06 missed the measured gap, mostly an edge of absorption, by 0.7 eV on average, and was usually too wide.", "The remaining notes are on the crystal's structure and ground state.", "In our tests on oxides, the gap in r²SCAN with a U missed measured ones by 0.5 eV on average, and was about as often too wide as too narrow.", "r²SCAN+U can choose the wrong magnetic order, or give one to a crystal that really has none.", "With a U, an order of the d orbitals can distort a crystal far more than it really does."], "values": {"refractive_index_at_long_wavelengths": 2.25, "electronic_permittivity": 5.06, "refractive_index_at_589_nm": 2.38, "birefringence_at_long_wavelengths": 0.002, "birefringence_at_589_nm": 0.004, "abbe_number": 11, "onset_of_direct_absorption_at_1_per_μm_eV": 3.1, "onset_above_band_gap_eV": 0.15, "onset_of_direct_absorption_at_10_per_μm_eV": 3.27, "direct_absorption_at_589_nm_per_μm": 0, "efficiency_of_an_ideal_solar_cell_0.5_μm_thick_by_direct_absorption_percent": 3.3}, "structure": {"cell": {"a": 5.919, "c": 8.321}, "sites": [["Co", "4a", 0.0001, 0.245, 0], ["Fe", "4a", 0.2533, 0.2545, 0.376], ["Cr", "4a", 0.2476, 0.5004, 0.7514], ["O", "4a", 0.0122, 0.2643, 0.7514], ["O", "4a", 0.0149, 0.7401, 0.7514], ["O", "4a", 0.2598, 0.5152, 0.5128], ["O", "4a", 0.2623, 0.4871, 0.9889]], "relaxed_in": "r²SCAN+U (U = 2.3 eV on Co, 2.5 eV on Fe and 1 eV on Cr)", "starting_structure": "a calculated one from the Open Quantum Materials Database"}, "ground_state": {"method": "r²SCAN+U", "program": "dft", "energy_above_hull_meV_per_atom": 11, "magnetic_order": "ferrimagnetic"}, "notes_on_the_results": {"notes": ["Every transition is moved up by 0.97 eV, which makes the least direct gap 3.08 eV, as in HSE06. The band gap in HSE06 is 2.95 eV, and without a phonon or the flip of a spin nothing is absorbed between the two.", "The transition across r²SCAN+U's least direct gap, at Z, is weak: its Kane energy 2|p|²/m is 0.10 eV, as a mean over polarisations (0.02 across c and 0.26 along c). Several states lie at each end, and the Kane energy is summed over those at one end. The first transition at that point whose mean Kane energy is 1 eV or more lies 2.39 eV higher.", "The polarisations' onsets lie close together: their spread, from where one reaches 1 per μm to where all do, is 0.03 eV.", "Up to 10 eV, the mean ε₂, smoothed by 0.1 eV, has peaks of 4.9 at 3.7 eV and 6.9 at 7.7 eV.", "Sunlight (AM1.5G) offers 2.1 mA/cm² above the band gap of 2.95 eV, of which a film 500 nm thick on a mirror, with no reflection at its front, absorbs 1.4 by direct transitions. With only the radiative loss of a perfect absorber with that gap, a film's efficiency would be 3.3%.", "The remaining notes are on the crystal's structure and ground state.", "The crystal's structure is within 0.1 Å of space group P4_122.", "The crystal's relaxation began in space group P4_122 with 28 atoms in the primitive cell, and didn't keep that symmetry."]}, "run_times": {"this_property": ["HSE06 single point with band energies (28 atoms, 32 k-points, bands at 3 k-points, spin-polarised): 3.2 min on 16 vCPUs (Intel Xeon).", "r²SCAN+U single point with independent-particle optics (28 atoms, 150 k-points, 75-point k-mesh for the optics, 274 bands, k·p interpolation between the k-points, spin-polarised): 2.0 min on 16 vCPUs (Intel Xeon).", "r²SCAN+U single point with independent-particle optics (28 atoms, 150 k-points, 1 k-point for the optics, 98 empty bands, spin-polarised): 4.2 min on 16 vCPUs (Intel Xeon).", "Together these used 2.5 vCPU-hours."]}}